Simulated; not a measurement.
{"formula": "CdZn4S5", "space_group": "P3m1", "property": "point defect", "of": {"defect": "Li on Cd's site", "site": ["Cd", "1a", 0, 0, 0.2094]}, "method": {"name": "r²SCAN supercell at one k-point, searched from several starting structures in PBEsol, corrected for its size, and set against HSE06's band edges", "program": "VASP 6.6.1, with our DFT code for the band edges and the permittivity, and pydefect 0.10.1 for the correction", "known_error": "Twenty-four acceptors' levels were 0.26 eV from measured ones on average, and mostly too deep; formation energies were 0.5 eV off for Schottky and Frenkel pairs, nearly all in halides, and a like calculation of neutral oxygen vacancies was 0.8 eV off."}, "notes": ["The remaining notes are on the crystal's structure and ground state.", "The gap in r²SCAN is typically 20 to 30% too narrow, by our tests."], "caution": "Some of these results are doubtful; see the notes after them.", "structure": {"cell": {"a": 3.864, "c": 31.972}, "sites": [["Cd", "1a", 0, 0, 0], ["Cd", "1a", 0, 0, 0.2094], ["Zn", "1a", 0, 0, 0.4092], ["Zn", "1a", 0, 0, 0.6029], ["Zn", "1a", 0, 0, 0.7966], ["Zn", "1b", "1/3", "2/3", 0.1027], ["Zn", "1b", "1/3", "2/3", 0.3123], ["Zn", "1b", "1/3", "2/3", 0.506], ["Zn", "1b", "1/3", "2/3", 0.6998], ["Zn", "1b", "1/3", "2/3", 0.8932], ["S", "1a", 0, 0, 0.0791], ["S", "1a", 0, 0, 0.2885], ["S", "1a", 0, 0, 0.4822], ["S", "1a", 0, 0, 0.676], ["S", "1a", 0, 0, 0.8697], ["S", "1b", "1/3", "2/3", 0.1754], ["S", "1b", "1/3", "2/3", 0.3854], ["S", "1b", "1/3", "2/3", 0.5791], ["S", "1b", "1/3", "2/3", 0.7728], ["S", "1b", "1/3", "2/3", 0.9659]], "relaxed_in": "r²SCAN", "starting_structure": "a calculated one from the Materials Project"}, "values": {"host_band_gap_eV": 2.56, "stable_charges": [0, -1], "further_charges_may_be_stable": true, "transition_levels": [{"charges": "0/-1", "above_valence_band_eV": null, "below_conduction_band_eV": null}], "formation_energy_with_fermi_level_at_valence_band_top_eV": {"+1": 0.93, "0": null, "-1": 0.81}, "formation_energy_with_fermi_level_in_mid_gap_eV": -0.47, "growth_for_these_energies": {"favours_the_defect": "most", "chemical_potentials_from_elements_at_0_K_eV": {"Li": -2.27, "Cd": -1.62}, "in_equilibrium_with": ["the phases into which the crystal would decompose, in its place", "elemental S", "solid CdS from the Materials Project", "solid Li₂S from the Materials Project"]}}, "ground_state": {"method": "r²SCAN", "program": "our DFT code", "energy_above_hull_meV_per_atom": 23, "magnetic_order": "none"}, "notes_on_the_results": {"notes": ["Charges from +1 to −1 were calculated, in a supercell of 180 atoms whose images lie 11.6 Å apart. There, at one mean-value k-point, away from Γ, VASP relaxed ten defect structures with PBEsol, and then, with r²SCAN, the best at each charge that the defect held. A relaxation stops, often at its first step in the second functional, once it is predicted to gain under 4 meV more in the first or 8 meV in the second, and that gain is counted. One that runs out of steps may have up to 50 meV left. The size correction (after Kumagai and Oba) uses a static permittivity of 8.5 to 8.8 by axis. Of two sites it is on the one that is lowest at a charge of −1, by 0.17 eV in PBEsol. Its other charges were started only there, and on another site its levels may differ.", "Aligned by the mean electrostatic potential, HSE06's valence-band top lies 0.41 eV below r²SCAN's, and its conduction-band bottom 0.21 eV above r²SCAN's, whose gap is 1.95 eV with the supercell's settings. Unless it is said below, a deep level stays put while those edges move, so its depth changes by that edge's shift.", "The level (0/−1) isn't settled: at a charge of 0, the search for a trapped hole found only one that has at most a quarter of its orbital on any one atom, and whose depth this method can't give. Such a carrier can still be a small polaron that one atom shares with its neighbours. By r²SCAN or r²SCAN+rVV10, with the self-interaction taken out, most that we examined had over two thirds of their orbital on seven atoms. It isn't known whether the defect can turn positive.", "At a charge of −1, it has 4 S at 2.33 to 2.45 Å, where Cd had 4 S at 2.48 to 2.53 Å.", "At a charge of +1 it or the atoms near it can rearrange, but the best such structure that was found misses being stable by 0.34 eV where it comes nearest: it has 4 S at 2.28 to 2.40 Å, where Cd had 4 S at 2.48 to 2.53 Å, and lies 0.5 Å off the site, and 2 S atoms have moved 0.9 Å off their sites, and two S have formed a bond of 2.11 Å.", "These energies put the crystal 23 meV per atom above its competing phases of other formulas, which is within the functional's error, so it is taken as level with them, which narrows the chemical potentials' range or fixes them.", "These further numbers aren't settled. A state at a charge of 0 isn't counted, since a carrier might trap itself more deeply. If it is counted, then by r²SCAN's own states, at +1, 0 and −1, (0/−1) lies 0.03 eV inside the valence band. A carrier in a wide orbital is counted from its band edge there, and moves with it from r²SCAN to HSE06. The energy of a hole in a wide orbital depends on the cell. At its one k-point, the perfect crystal's highest filled level lies 0.08 eV below the valence-band top. At a charge of 0 the search for a trapped hole found one that is bound by 0.30 eV, but only 22% of it lies on its leading atom. The distortion that traps the hole costs 0.22 eV, so that its light would peak at 2.05 eV.", "These numbers aren't settled, and are only for information. With the Fermi level at the valence-band top, the formation energy came out at 0.58 eV or less at a charge of 0. A bound isn't a run's energy, but that of the next charge with a weakly bound carrier added.", "With the Fermi level less than 1.75 eV below the conduction-band bottom its energy is below zero, so it would form until it had pushed the Fermi level back.", "Only the nearest neighbours are listed, so longer bonds may be left out. HSE06 often makes so wide a gap too narrow, by a few tenths of an eV or, in the widest, by over 2 eV, so levels may lie further from one edge or both than is given, and one just inside the true gap may be missed. The edges' error also passes into the formation energies of charged states, and of those with a shallow or localised carrier."]}, "run_times": {"this_property": ["Our DFT code, r²SCAN single point (20 atoms, 36 k-points): 11 s on 4 vCPUs (Intel Xeon 6975P-C).", "Our DFT code, HSE06 single point (20 atoms, 36 k-points): 73 s on 16 vCPUs (AMD EPYC).", "Our DFT code, r²SCAN single point with band energies (20 atoms, 64 k-points, bands at 4 k-points): 19 s on 4 vCPUs (AMD EPYC).", "Our DFT code, r²SCAN DFPT Γ-point phonons, permittivity and Born charges with their ground state (20 atoms, 49 k-points, further k-points of its own for the field's response): 2.2 min on 16 vCPUs (AMD EPYC).", "pydefect, finite-size charge corrections, 16 runs: 3 to 12 s each on 4 vCPUs, summing to 68 s.", "Its runs, timed or not, include those on the perfect crystal, and any on an element, but not those behind its hull of competing phases."]}}